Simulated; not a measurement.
{"formula": "NiSi", "space_group": "Pnma", "property": "dilute substitutional solute", "of": {"solute": "Sb"}, "method": {"name": "r²SCAN supercell, relaxed in a fixed cell and corrected for its strain", "program": "dft", "known_error": "In pure non-magnetic metals, plain r²SCAN missed 22 measured heats of solution by 0.13 eV on average and up to 0.5, 32 changes of volume by 0.6 Å³ and up to 3.8, with transition metals' the worst, and 18 bindings with a vacancy by 0.07 eV and up to 0.2, and all three heats at saturation were 0.3 to 0.7 eV too high; no compound was checked."}, "notes": ["One atom of Sb took the place of one of Si or Ni in a supercell of 64 atoms that repeats every 10.1 Å, and the atoms were relaxed in the fixed cell. Each of two unlike sites was calculated.", "No site between the atoms was calculated. Each relaxation kept its starting symmetry, so a lower form with less would have been missed. Zero-point motion and the entropy of vibrations are left out."], "caution": "Some of these results are doubtful; see the notes after them.", "structure": {"cell": {"a": 5.104, "b": 3.354, "c": 5.558}, "sites": [["Ni", "4c", 0.0078, 0.25, 0.1888], ["Si", "4c", 0.1787, 0.25, 0.5841]], "relaxed_in": "r²SCAN", "starting_structure": "a measured one from the Crystallography Open Database"}, "values": {"replaces": "Si", "heat_of_solution_from_its_element_eV": 1.35, "chemical_potential_of_the_replaced_atom_for_that_heat_from_its_element_eV": -0.31, "heat_of_solution_at_saturation_eV": 1.35, "change_of_volume_Å3_per_solute_atom": 10.0}, "ground_state": {"method": "r²SCAN", "program": "dft", "energy_above_hull_meV_per_atom": 0, "magnetic_order": "none"}, "notes_on_the_results": {"notes": ["Its heat of solution on Si is 1.35 eV, counted from rhombohedral Sb (space group R-3m). That is for the growth of the host that favours the solute most, with a chemical potential, counted from the element at 0 K, of −0.31 eV for Si, in equilibrium with solid Ni₂Si from the Materials Project. It would be 4.23 eV on Ni, in the growth that favours each. None of the compounds of Sb that were calculated would form first in that growth, so the heat at saturation is the same. The higher that is, the less dissolves.", "Relaxing moves the nearest atoms: 6 Ni by 0.12 Å outwards on average; 2 Si by 0.09 Å outwards on average. By the cell's stress and the host's bulk modulus, each atom of Sb would swell the crystal by 10.0 Å³, or 84% of a mean atom's volume. For the fixed cell's strain, 0.05 eV has been taken off its energy there. For so large a misfit, larger cells changed the heats by up to 0.2 eV in our tests. No moment was put on the solute.", "The remaining notes are on the crystal's structure and ground state.", "Learned potentials relaxed some other structures of this formula and put them higher, and DFT didn't calculate them, so one may still be lower."]}, "run_times": {"this_property": ["Choice of a supercell: 2 s on 16 vCPUs (Intel Xeon).", "r²SCAN single point, 6 runs: from 8 s (8 atoms, 1,536 k-points) to 3.7 min (64 atoms, 192 k-points) on 16 vCPUs (AMD EPYC), summing to 9.8 min.", "r²SCAN single point (8 atoms, 1,536 k-points): 13 s on 4 vCPUs (AMD EPYC).", "r²SCAN relaxation in a fixed cell, 4 runs (64 atoms, 3×3×3 k-mesh): from 44 s (4 steps) to 72 s (6 steps) on 16 vCPUs (AMD EPYC), summing to 3.9 min.", "Together these used 3.7 vCPU-hours.", "Its runs, timed or not, include those on the perfect crystal, but not any shared ones behind its elements' energies and its competing phases."]}}